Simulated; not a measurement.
{"material": "HfO2 with Al on 6.25% of the cation sites and Nb on 6.25% of the cation sites, as a (001) film at -2% biaxial strain", "series": ["Fluorite oxides with 2 Al on cation sites and 2 Nb on cation sites, in a cell of 32 formula units, as a (001) film at -2% strain: the host changes", "HfO2 with 2 X on cation sites and 2 Nb on cation sites, in a cell of 32 formula units, as a (001) film at -2% strain: the element X changes", "HfO2 with 2 Al on cation sites and 2 Nb on cation sites, in a cell of 32 formula units, as a (001) film: the strain changes"], "method": "Plane-wave PAW DFT in our DFT code, with static nuclei, in a neutral periodic cell of 32 formula units, Hf28Al2Nb2O64. Structures were searched with the learned potential PET-MAD, which also proposed the steps, and relaxed on r²SCAN+rVV10's forces at the k-point (¼, ¼, ¼). Values in r²SCAN, PBEsol and LDA are each relaxed again in that functional, on its own lattice, and HSE06's are single points on the r²SCAN+rVV10 structures. Energies, gaps and charges are taken on four k-points that include Γ, after a search for lower electronic states, which also tries spin in the main method, and in the others if the gap is narrow. A gap is between the last filled and the first empty level there, a defect's included. The smooth cutoff is centred at 570 eV, or 510 eV in HSE06. The film is a bulk cell with no surfaces, whose plane is held at this strain from the same composition's stress-free polar phase (positive is tensile). It can stretch and shear out of that plane. The polar phase's long axis is a, its polar and spacer layers alternate along b, and its polar axis is c. Space groups are those of the pure oxides. The starting state was tested for a plateau by relaxing its atoms further, towards 0.001 eV/Å, and then its cell if they moved, and any fall of over 0.5 meV per formula unit was kept. The reversed states and any minimum on a route weren't tested so. The cations are in one fixed quasi-random arrangement. Coordinations are Hoppe's effective ones, with their weighted bond lengths. The dopants' and vacancies' sites aren't searched again in the reversed state, so it can differ in energy. Uniform reversal is a climbing elastic band on which the rows of anions along c are held in step, as is the ions' net shift along a and b. The atoms are otherwise free. A barrier is its top over the starting state. That top wasn't tested for a second unstable direction, so a lower way may lie beside it. The polarisation is half the charge that a reversal moves along c, by Berry phases. Those phases, and the images' and the reversed state's energies, are at (¼, ¼, ¼). The steepest slope is the field along c at which the band's own path would run downhill throughout. Nothing is relaxed in a field, so it only estimates the intrinsic coercive field. Real films switch by nuclei and moving walls, at lower fields. The free path holds no atoms, and its barrier depends on the cell's size. It was searched with PET-MAD, on which its way between the saddles rests. The other methods have only the saddle that is highest in the main one.", "known_errors": ["The checks against measurements give mean differences, for r²SCAN+rVV10 unless another method is named. Our marks were set beforehand. A value's is in brackets, and changes between compositions or stresses have to be within 50% of their size, with 80% going the right way.", "The polarisation by the tetragonal route, against spontaneous ones inferred from Y-doped HfO2 films: 12% off on 3 values (mark 20%). This met our marks.", "That polarisation, against √3 times the remanent one of (111) HfO2 films with Ce, Y or Zr: 2.1 times as large on 5 values (mark 20%); the changes are 46% off; 2 of 2 go the right way. This missed our marks. A remanent value counts only the part of a film that is polar and switches.", "The steepest slope of a uniform reversal's energy against its polarisation, on the route where it's least, against the coercive fields along c of (111) HfO2 films with Ce, Y or Zr: 7.7 times as large on 5 values (mark 50%). This missed our marks. Films switch by nuclei and moving walls.", "Barriers have no measured values. Other dopants weren't checked, nor the effects of vacancies or strain.", "VASP's r²SCAN+rVV10 differs by 4% on 22 barriers (of 74 meV per formula unit on average).", "In undoped crystals, on 24 barriers (of 106 meV per formula unit on average), the differences from the RPA are 5% for r²SCAN+rVV10, 7% for r²SCAN, 5% for PBEsol, 9% for LDA and 12% for HSE06.", "The free path is searched twice, the second time harder, and the lower sound one is kept. ", "Our DFT code warns that the Berry phases' mesh is coarse, but 2×2×4 k-points changed 15 polarisations by 0.3% at most.", "Another quasi-random arrangement of the dopants changed 48 uniform barriers by 11% on average, and 37 meV per formula unit at most."], "doubts": ["Some of these results are doubtful; see the notes after them."], "uniform_reversal": {"by the tetragonal structure": {"motion": "The threefold oxygens go back through their fluorite sites, and the same layers end polar.", "polarisation_uC_per_cm2": {"r²SCAN": 55.2}, "steepest_slope_as_a_field_there_and_back_MV_per_cm": {"r²SCAN": [15.4, 19.4]}}, "with the layers changing roles": {"motion": "The spacer layers turn polar as the polar ones turn into spacers. Halfway is the Pbcn structure, or the tetragonal one where the antipolar shift vanishes.", "polarisation_uC_per_cm2": {"r²SCAN": 55.4}, "steepest_slope_as_a_field_there_and_back_MV_per_cm": {"r²SCAN": [17.0, 14.9]}, "antipolar_shift_near_halfway_A": {"r²SCAN": 0.03}}, "across the cation planes": {"motion": "The threefold oxygens go on through a plane of cations, by the Pbcm structure. That moves charge the opposite way to the other two routes.", "polarisation_uC_per_cm2": {"r²SCAN": 72.1}, "steepest_slope_as_a_field_there_and_back_MV_per_cm": {"r²SCAN": [16.5, 16.2]}}}, "easiest_uniform_route": {"r²SCAN": "by the tetragonal structure"}, "lowest_free_path_found": {"search": "PET-MAD relaxed 14 paths, towards 3 reversed states. The one that was kept, by its r²SCAN+rVV10 top, began as the route across the cation planes, taken by single rows of oxygen. It has 6 high summits in PET-MAD, of which r²SCAN+rVV10 refined 2."}, "notes_on_the_results": {"doubts": ["In PET-MAD the free path passes through a structure 63 meV per formula unit below both polar states. The barrier that is given counts from the start, and the climb out of that structure is larger."]}, "run_times": ["tighter r²SCAN+rVV10 relaxations of the phases in our DFT code, 7 runs (96 atoms): 74 to 216 s each on 8 vCPUs (AMD EPYC 9755, Intel Xeon).", "one route's r²SCAN+rVV10 relaxations and elastic bands in our DFT code, with starts and steps from PET-MAD, 4 runs (96 atoms): 882 to 1,268 s each on 8 vCPUs (AMD EPYC 9755, Intel Xeon 6975P-C).", "a search for paths with PET-MAD, and its r²SCAN+rVV10 saddles in our DFT code, 2 runs (96 atoms): 1,440 to 1,550 s each on 16 vCPUs (Intel Xeon 6975P-C).", "r²SCAN+rVV10 single points in our DFT code, with a search for lower electronic states and Bader charges (96 atoms): 2,142 s on 8 vCPUs (AMD EPYC 9755).", "the phases, bands and saddle relaxed again in r²SCAN, in our DFT code, with steps from PET-MAD (96 atoms): 2,627 s on 8 vCPUs (AMD EPYC 9755).", "tighter r²SCAN relaxations of the phases in our DFT code (96 atoms): 511 s on 8 vCPUs (AMD EPYC 9755).", "r²SCAN single points in our DFT code, with a search for lower electronic states (96 atoms): 997 s on 8 vCPUs (AMD EPYC 9755).", "the phases, bands and saddle relaxed again in PBEsol, in our DFT code, with steps from PET-MAD (96 atoms): 1,792 s on 8 vCPUs (Intel Xeon 6975P-C).", "tighter PBEsol relaxations of the phases in our DFT code (96 atoms): 297 s on 8 vCPUs (AMD EPYC 9755).", "PBEsol single points in our DFT code, with a search for lower electronic states (96 atoms): 292 s on 8 vCPUs (AMD EPYC 9755).", "the phases, bands and saddle relaxed again in LDA, in our DFT code, with steps from PET-MAD (96 atoms): 2,191 s on 8 vCPUs (AMD EPYC 9755).", "tighter LDA relaxations of the phases in our DFT code (96 atoms): 257 s on 8 vCPUs (AMD EPYC 9755).", "LDA single points in our DFT code, with a search for lower electronic states (96 atoms): 292 s on 8 vCPUs (AMD EPYC 9755).", "HSE06 single points in our DFT code, with a search for lower electronic states (96 atoms): 88 s on one H100.", "r²SCAN+rVV10 single points in our DFT code, with a search for lower electronic states and Berry phases (96 atoms): 2,721 s on 8 vCPUs (AMD EPYC 9755).", "r²SCAN single points in our DFT code, with a search for lower electronic states and Berry phases (96 atoms): 2,581 s on 8 vCPUs (AMD EPYC 9755).", "PBEsol single points in our DFT code, with a search for lower electronic states and Berry phases (96 atoms): 690 s on 8 vCPUs (AMD EPYC 9755).", "LDA single points in our DFT code, with a search for lower electronic states and Berry phases (96 atoms): 589 s on 8 vCPUs (AMD EPYC 9755)."]}